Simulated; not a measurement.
{"film": "amorphous In–Ga–Sn oxide (In:Ga:Sn = 1:1:1)", "defect": "one added H", "series": "Added H atoms in amorphous In–Ga–Sn oxide (In:Ga:Sn = 1:1:1), from site to site", "method": "Plane-wave PAW DFT in our DFT code, at the one k-point (¼, ¼, ¼) and at the film's own fixed lattice. r²SCAN found the structures, with the middle of a smooth cutoff at 330 eV in the searches and then at 540 eV. HSE06, DD-PBE0 and HISS are single points at those structures, at 510 eV. DD-PBE0 has 1/ε∞ = 0.269 of exact exchange, by the film's calculated ε∞, and HISS is a double range-separated hybrid. An even number of electrons was relaxed without spin, and then tested for a lower magnetic state in r²SCAN, but in the hybrids only at saddles with a narrow gap. \"HSE06, relaxed\" is no single point, but has each structure converged again in HSE06. At each charge DFT relaxed starting structures about the site, and for a full shell that stayed there a learned potential proposed more. The lowest form at the site was taken, which needn't be the lowest in the cell. Where hops were searched, it then settled, step by step, into any lower minimum that it reaches with its electrons kept, either over less than 0.2 eV or, if that minimum is no hop away, by a way no higher than its lowest hop. Values are for the settled form unless they say otherwise. H was searched throughout one sphere, of radius 3.5 Å about an O, so its forms lie at different places. At +1 it's a hydroxyl. At −1 it was searched as H⁻ on metal, and separately as a hydroxyl beside two electrons that metals trap within 4.2 Å of the H, and a level takes the lower of those in each method unless it says otherwise. That second search mostly began by drawing two metals together as the O between them made way, or by making room for a lone pair on any Sn, Sb or Ge. It had no learned potential, hops or settling, so how fast its form arises is unknown, and charge 0 wasn't started from it. A hop moves an O or H by over 1.5 Å to another site, or changes what an H is bonded to. It keeps any trapped electrons at every minimum and saddle on its way, and in r²SCAN has a barrier back of at least 0.15 eV. Its barrier is r²SCAN's highest saddle over the start, with no zero-point energy or correction for images. Where it has several, those within 0.1 eV of that one were tested too, and some lower ones, as where its prefactor is large. Its rate adds the waiting time over any of them that lengthens the wait by a quarter or more in some method. An untested one may still be the slowest. A rate is along that one way, and counts no time in any minimum but the start. A hop's end may fall further. A single hop may be undone, so these aren't the activation energies of diffusion. Climbing-image nudged elastic bands (NEBs) ran towards the likeliest neighbouring minima. A saddle was sought at each hump, and any that converged was relaxed down both sides, until saddles, or NEBs with no hump, joined the two ends, or a few rounds had run. The lowest hops found are given, with each sort of end in turn. Rates are from harmonic transition-state theory with quantum modes and no thermal expansion, times Skodje and Truhlar's tunnelling factor for a parabolic barrier. A prefactor is one saddle's rate divided by exp(−barrier/kT), so it includes the zero-point energy, which the barrier leaves out. Every method's rate has r²SCAN's prefactor, in which any other mode within 15 cm⁻¹ of zero counts as 15. The modes are the whole cell's, at the lower cutoff. Structures and charges are r²SCAN's. A metal counts as bonded to O and to H within 2.65 and 2.45 Å for In, 2.35 and 2.2 Å for Ga and 2.6 and 2.35 Å for Sn. A bond to O is broken or made if it passes that by 0.15 Å on both sides. Coordinates are in Å from the O, the vacant site, the H or the middle of two H.", "film's_making": "The film is modelled by 6 cubic and periodic cells of 152 atoms, with no surface and no hydrogen of their own. They're fully oxidised (In at +3, Ga at +3, Sn at +4), so no cation dopes them, and they have no carriers. A learned potential cooled each from a melt, at 30 K/ps from 1,900 to 700 K, at no pressure. Its cations began mixed at random, and cells so small can't show whether they would separate. r²SCAN relaxed the cells to zero pressure, though a cube keeps a shear stress, mostly of 1 to 2 GPa, and aged them: it put a vacancy (neutral, and +2) or a proton at each O, or a hydride beside each metal atom, relaxed, undid that and relaxed again, and kept forms that were over 0.04 eV lower with no O–O or metal–metal bond. A wider search can still find lower ones. A sputtered or ALD film isn't made so, and its structure may differ.", "known_errors": "A random sample of defects was repeated, across some tens of amorphous oxides of In or Sn with various other cations. At the same structures, 55 r²SCAN barriers differed in VASP by 0.04 eV (root mean square; 5% of their mean). Against the RPA at the same structures, 227 barriers differed by 14% of their mean in r²SCAN, 8% in HSE06, 7% in DD-PBE0 and 18% in HISS (root mean squares). On average r²SCAN's were 7% lower, and HISS's 7% higher. The following tests are of the same methods in amorphous In–Ga–Zn oxides, and not in this film. At 34 sites r²SCAN's search was repeated with twice the effort and another seed. Of their 50 lowest barriers, 37 stayed within 0.05 eV. The rest moved by a median of 24%, and three several-fold, mostly as the defect began in another form. At the full cutoff and with opposite finite differences, 12 hops' r²SCAN prefactors moved by 0.08 of a decade (root mean square; 20%), but the harmonic approximation itself wasn't tested. Converged again in cells eight times as large, in r²SCAN at the lower cutoff, 61 barriers moved by 0.10 eV (root mean square; 12% of their mean), and most where the defect rearranges the film widely. Nine more had saddles whose filled level lay over r²SCAN's conduction edge or within 0.3 eV of it, and at least four of those ionised. Even with their electrons kept at the defect, the nine fell by 25% on average (17% in HSE06 at those structures), and two by over 75%. ", "lab_check": "Nothing that this method gives for defects in this film has been checked against measurements. Against six measured amorphous oxides with Sn or Mg, HSE06's gaps were on average 31% too narrow, and HISS's and DD-PBE0's 12 and 15% off (root mean squares). What follows is of the same method in oxides of In, Ga and Zn alone. We found no measurement of single hops in a film, or of H⁻'s, so only H⁺'s long-range diffusion was tested. For H⁺ in crystalline In₂O₃, HSE06's diffusivity at 450 °C was 6 times the measured one, within our bar of 30 times, but its activation energy was 44% (0.21 eV) too high, which misses our bar of 25%. In amorphous InGaZnO₄, HSE06's diffusivity (a geometric mean of eight cells) was off from four measured ones by a factor of 12 (from the logarithms' root mean square), within the bar of 30, being about 12 times too low at 100 °C and 19 times too high at 400. Its activation energy was 54% (0.44 eV) over the slope through those four, which misses the bar of 25%, and the other methods' were 46 to 68% over. The search was widened after the first comparison, in which HSE06 had a factor of 14 and 61%. The four are from one study, by way of a later paper's figure, of films rich in H whose ratio we took to be 1:1:1, and don't lie on one line: deuterium's slope up to 200 °C is 0.89 eV, and H's from 300 °C is 1.29. In crystalline ZnO, where we set no bar as measured slopes disagree, HSE06's diffusivity at 300 °C was about 85 times two measured ones, which traps may lower. Models of films' anneals and transistors' drift that were built on like calculations have missed their tests against measurements.", "cell": {"atoms": "In19 Ga19 Sn19 O95", "side_Å": 12.44, "film's_density_g/cm³": 6.24}, "site": "cell 5, site 81, an O that was chosen at random, apart from its cell's others", "charges": [{"charge": "+1", "start": {"hydrogen_is": "a hydroxyl", "hydrogen": [{"nearest_O_Å": 0.983, "next_O_Å": 1.88, "between_those_O_Å": 2.8, "nearest_O's_metals": "Ga at 2.01 Å (4 O), Sn at 2.19 Å (6 O), In at 2.47 Å (6 O)"}]}, "search": "17 relaxations at neighbouring places, 33 NEBs and 42 saddles", "hops": [{"hop": "the proton moves to another O", "saddles_on_the_way": 2, "at_the_highest": "a rearrangement on the way", "H_moves_Å": [0.8], "film's_change": {"furthest_move": "O by 1.12 Å", "move_over_0.5_Å": "1 O and 1 In", "bonds_broken": "1 In–O and 2 Sn–O", "bonds_made": "1 Sn–O"}, "saddle": {"its_unstable_mode_moves_most": "O", "hydrogen": [{"nearest_O_Å": 1.025, "next_O_Å": 1.64, "between_those_O_Å": 2.64, "nearest_O's_metals": "Sn at 2.13 Å (6 O), Sn at 2.17 Å (5 O), In at 2.55 Å (6 O)", "Bader_charge_e": 0.63}], "moving_O's_metals": "Ga at 1.83 Å (4 O), In at 2.19 Å (5 O), Sn at 2.42 Å (6 O), Sn at 2.54 Å (7 O)", "atoms_within_3.5_Å_of_the_moving_O_xyz": "O 0.00 0.00 0.00; Ga 0.96 1.24 -0.94; In -0.96 -0.08 1.97; Sn -1.26 -1.29 -1.61; O -0.21 -2.45 -0.34; Sn 1.59 -1.89 0.60; O 0.12 -0.26 -2.55; O 0.19 1.62 2.30; O 0.34 -1.67 2.26; O 2.19 2.08 0.24; O 0.06 2.66 -1.76; O -2.88 -0.61 1.23; O -2.95 -0.01 -1.39; O 2.92 -1.21 -0.83; H -2.68 0.92 -1.74; O 2.90 -0.62 1.83", "imaginary_wavenumber_cm⁻¹": 108}, "end": {"hydrogen_is": "a hydroxyl", "hydrogen": [{"nearest_O_Å": 1.019, "next_O_Å": 1.68, "between_those_O_Å": 2.66, "nearest_O's_metals": "Sn at 2.14 Å (5 O), Sn at 2.16 Å (5 O), In at 2.57 Å (6 O)", "Bader_charge_e": 0.63}]}, "end_over_the_start_eV": {"r²SCAN": 0.42, "HSE06": 0.37, "DD-PBE0": 0.36, "HISS": 0.32, "HSE06, relaxed": 0.37}, "barrier's_range_across_methods": {"eV": 0.03, "percent_of_their_mean": 4}, "zero-point_change_eV": -0.03, "rates": {"100 °C": {"prefactor_THz": 10.0, "log10_of_the_rate_per_second": {"r²SCAN": 4.8, "HSE06": 5.1, "DD-PBE0": 5.0, "HISS": 4.8, "HSE06, relaxed": 5.1}, "range_in_decades": 0.4, "H's_rate_over_D's": 1.3}, "250 °C": {"prefactor_THz": 8.2, "log10_of_the_rate_per_second": {"r²SCAN": 7.1, "HSE06": 7.3, "DD-PBE0": 7.2, "HISS": 7.1, "HSE06, relaxed": 7.3}, "range_in_decades": 0.3, "H's_rate_over_D's": 1.2}, "400 °C": {"prefactor_THz": 7.2, "log10_of_the_rate_per_second": {"r²SCAN": 8.3, "HSE06": 8.5, "DD-PBE0": 8.4, "HISS": 8.3, "HSE06, relaxed": 8.5}, "range_in_decades": 0.2, "H's_rate_over_D's": 1.2}}}, {"hop": "the proton moves to another O", "saddles_on_the_way": 1, "H_moves_Å": [1.75], "film's_change": {"furthest_move": "In by 0.39 Å", "bonds_broken": "1 In–O"}, "saddle": {"its_unstable_mode_moves_most": "H", "hydrogen": [{"nearest_O_Å": 1.225, "next_O_Å": 1.24, "between_those_O_Å": 2.35, "nearest_O's_metals": "Ga at 1.89 Å (5 O), Sn at 2.10 Å (6 O), Sn at 2.42 Å (5 O)", "Bader_charge_e": 0.62}], "atoms_within_3.5_Å_of_the_moving_H_xyz": "H 0.00 0.00 0.00; O 1.13 0.30 0.37; O -1.14 0.42 -0.25; Sn -0.03 1.88 1.14; O 1.01 -0.40 -2.28; In -0.65 0.91 -2.38; Ga 2.16 -1.03 1.22; O -0.12 2.78 -0.67; O 1.52 -2.51 -0.27; Ga -2.99 0.22 0.05; O -1.63 -2.51 0.69; O -0.75 0.87 2.85; Sn 2.68 0.29 -1.48; O 0.98 -2.05 2.18", "imaginary_wavenumber_cm⁻¹": 1142}, "end": {"hydrogen_is": "a hydroxyl", "hydrogen": [{"nearest_O_Å": 0.979, "next_O_Å": 2.04, "between_those_O_Å": 2.61, "nearest_O's_metals": "Ga at 1.93 Å (5 O), Sn at 2.12 Å (6 O), Sn at 2.50 Å (5 O)", "Bader_charge_e": 0.62}]}, "end_over_the_start_eV": {"r²SCAN": 0.56, "HSE06": 0.45, "DD-PBE0": 0.44, "HISS": 0.34, "HSE06, relaxed": 0.45}, "barrier_eV": {"HSE06": 0.88, "DD-PBE0": 0.89, "HISS": 0.9, "HSE06, relaxed": 0.87}, "barrier's_range_across_methods": {"eV": 0.06, "percent_of_their_mean": 6}, "zero-point_change_eV": -0.12, "rates": {"100 °C": {"prefactor_THz": 1900.0, "log10_of_the_rate_per_second": {"r²SCAN": 2.7, "HSE06": 3.3, "DD-PBE0": 3.3, "HISS": 3.2, "HSE06, relaxed": 3.5}, "range_in_decades": 0.8, "H's_rate_over_D's": 5.8}, "250 °C": {"prefactor_THz": 460.0, "log10_of_the_rate_per_second": {"r²SCAN": 5.7, "HSE06": 6.2, "DD-PBE0": 6.1, "HISS": 6.0, "HSE06, relaxed": 6.2}, "range_in_decades": 0.5, "H's_rate_over_D's": 3.2}, "400 °C": {"prefactor_THz": 230.0, "log10_of_the_rate_per_second": {"r²SCAN": 7.4, "HSE06": 7.8, "DD-PBE0": 7.7, "HISS": 7.7, "HSE06, relaxed": 7.8}, "range_in_decades": 0.4, "H's_rate_over_D's": 2.5}}}, {"hop": "the proton moves to another O", "saddles_on_the_way": 1, "H_moves_Å": [1.67], "film's_change": {"furthest_move": "O by 1.30 Å", "move_over_0.5_Å": "1 O and 1 In", "bonds_broken": "1 In–O, 1 Ga–O and 2 Sn–O"}, "saddle": {"its_unstable_mode_moves_most": "H", "hydrogen": [{"nearest_O_Å": 1.234, "next_O_Å": 1.29, "between_those_O_Å": 2.52, "nearest_O's_metals": "Ga at 1.95 Å (4 O), Sn at 2.18 Å (6 O), In at 2.36 Å (6 O)"}], "atoms_within_3.5_Å_of_the_moving_H_xyz": "H 0.00 0.00 0.00; O -0.26 1.14 0.40; O 0.18 -1.16 -0.54; O -0.87 -1.72 1.56; Ga -2.17 1.23 0.75; O -2.52 0.18 -0.72; In 0.35 1.97 -1.73; In -1.85 -1.87 -0.42; In 1.89 -1.24 -1.67; O 2.12 0.81 -1.67; Sn 1.06 -2.19 1.42; O 2.64 -1.38 0.44; O 2.53 1.54 1.04; Sn 0.87 2.50 1.67; O -0.66 0.68 -3.09; O 1.79 -0.80 2.79", "imaginary_wavenumber_cm⁻¹": 1186}, "end": {"hydrogen_is": "a hydroxyl", "hydrogen": [{"nearest_O_Å": 0.977, "next_O_Å": 2.13, "between_those_O_Å": 3.07, "nearest_O's_metals": "In at 2.07 Å (6 O), In at 2.08 Å (5 O)"}]}, "end_over_the_start_eV": {"r²SCAN": 0.39, "HSE06": 0.19, "DD-PBE0": 0.16, "HISS": -0.11, "HSE06, relaxed": 0.2}, "barrier_eV": {"HSE06": 0.94, "DD-PBE0": 0.93, "HISS": 0.86, "HSE06, relaxed": 0.95}, "barrier's_range_across_methods": {"eV": 0.14, "percent_of_their_mean": 15}, "zero-point_change_eV": -0.11, "rates": {"100 °C": {"prefactor_THz": 150.0, "log10_of_the_rate_per_second": {"r²SCAN": 0.6, "HSE06": 1.5, "DD-PBE0": 1.6, "HISS": 2.5, "HSE06, relaxed": 1.4}, "range_in_decades": 1.9, "H's_rate_over_D's": 6.9}, "250 °C": {"prefactor_THz": 32.0, "log10_of_the_rate_per_second": {"r²SCAN": 3.9, "HSE06": 4.5, "DD-PBE0": 4.5, "HISS": 5.2, "HSE06, relaxed": 4.4}, "range_in_decades": 1.3, "H's_rate_over_D's": 3.5}, "400 °C": {"prefactor_THz": 16.0, "log10_of_the_rate_per_second": {"r²SCAN": 5.7, "HSE06": 6.2, "DD-PBE0": 6.2, "HISS": 6.7, "HSE06, relaxed": 6.1}, "range_in_decades": 1.0, "H's_rate_over_D's": 2.6}}}]}, {"charge": "−1", "start": {"hydrogen_is": "H on metal", "hydrogen": [{"nearest_O_Å": 2.331, "its_metals": "Ga at 1.71 Å (5 O), Sn at 1.83 Å (6 O)", "Bader_charge_e": -0.46}]}, "search": "22 relaxations at neighbouring places, 12 NEBs and 18 saddles", "ionising": "It can give electrons to the conduction band, as it becomes a hydroxyl. In r²SCAN the lowest such way found has its top 1.06 eV over the start. That is only an upper bound, and has no rate, since the band lies well over its true edge at this k-point.", "hops": [{"hop": "from H on metal to a hydroxyl", "saddles_on_the_way": 1, "H_moves_Å": [1.64], "film's_change": {"furthest_move": "O by 0.93 Å", "move_over_0.5_Å": "1 O", "bonds_broken": "2 Sn–O", "bonds_made": "2 In–O"}, "saddle": {"its_unstable_mode_moves_most": "H", "hydrogen": [{"nearest_O_Å": 1.406, "next_O_Å": 2.29, "between_those_O_Å": 2.71, "nearest_O's_metals": "Ga at 1.90 Å (5 O), In at 2.21 Å (6 O), Sn at 2.27 Å (6 O)", "its_metals": "Sn at 1.86 Å (6 O), Ga at 2.05 Å (5 O)", "Bader_charge_e": 0.0}], "atoms_within_3.5_Å_of_the_moving_H_xyz": "H 0.00 0.00 0.00; O -1.20 0.69 -0.23; Sn 1.08 -1.45 0.41; Ga 0.11 1.65 -1.22; O -1.00 -1.99 -0.52; O -0.22 -1.15 2.22; In -1.64 0.32 1.90; O -0.47 0.20 -2.59; O 1.36 2.36 0.06; Sn -2.04 -0.78 -1.74; O 2.57 -0.67 -1.07; O -0.45 2.02 2.17; O 2.59 -0.08 1.76; In 1.72 1.79 2.33; In 1.57 -0.57 -2.99; O 1.60 1.74 -2.56", "imaginary_wavenumber_cm⁻¹": 1071}, "end": {"hydrogen_is": "a hydroxyl", "hydrogen": [{"nearest_O_Å": 0.978, "next_O_Å": 1.77, "between_those_O_Å": 2.68, "nearest_O's_metals": "Ga at 1.89 Å (5 O), In at 2.21 Å (6 O)", "Bader_charge_e": 0.57}], "trapped_electrons": {"of_the_highest_filled_level": "Sn with 4 O has 30% (and gains 0.97 e)"}}, "end_over_the_start_eV": {"r²SCAN": -0.02, "HSE06": -0.24, "DD-PBE0": -0.23, "HISS": -0.15, "HSE06, relaxed": -0.26}, "barrier_eV": {"HSE06": 0.91, "DD-PBE0": 0.95, "HISS": 1.15, "HSE06, relaxed": 0.89}, "barrier's_range_across_methods": {"eV": 0.26, "percent_of_their_mean": 27}, "zero-point_change_eV": -0.1, "rates": {"100 °C": {"prefactor_THz": 1800.0, "log10_of_the_rate_per_second": {"HSE06": 3.0, "DD-PBE0": 2.4, "HISS": -0.2, "HSE06, relaxed": 3.3}, "range_in_decades": 3.5, "H's_rate_over_D's": 3.0}, "250 °C": {"prefactor_THz": 730.0, "log10_of_the_rate_per_second": {"HSE06": 6.1, "DD-PBE0": 5.7, "HISS": 3.8, "HSE06, relaxed": 6.3}, "range_in_decades": 2.5, "H's_rate_over_D's": 2.0}, "400 °C": {"prefactor_THz": 500.0, "log10_of_the_rate_per_second": {"HSE06": 7.9, "DD-PBE0": 7.6, "HISS": 6.1, "HSE06, relaxed": 8.1}, "range_in_decades": 1.9, "H's_rate_over_D's": 1.7}}, "notes": ["At the saddle, in r²SCAN, the highest filled level lies over the conduction edge or within 0.3 eV of it, so in a larger cell the band may take its electrons.", "At the end, in r²SCAN, the highest filled level lies over the conduction edge or within 0.3 eV of it, so in a larger cell the band may take its electrons."]}]}], "note_on_the_runs": "A run of rough relaxations has up to four, with the time of all and the steps of the longest.", "run_times": ["rough r²SCAN relaxations of a search, in our DFT code, 11 runs (153 atoms): 137 to 1,632 s each on 4 vCPUs (AMD EPYC, AMD EPYC 9755, Intel Xeon).", "rough r²SCAN bands, with their saddles and descents, in our DFT code, 45 runs (153 atoms): 302 to 5,159 s each on 4 vCPUs (AMD EPYC, AMD EPYC 9755, Intel Xeon).", "r²SCAN saddle search and single point, in our DFT code, 5 runs (153 atoms): 223 to 648 s each on 8 vCPUs (AMD EPYC 9755, Intel Xeon).", "single points in HSE06, DD-PBE0, HISS, with the search for lower states, in our DFT code, 8 runs (153 atoms): 40 to 89 s each on one H100.", "HSE06 saddle search and single point, in our DFT code, 4 runs (153 atoms): 30 to 37 s each on one H100.", "r²SCAN relaxation and single point, in our DFT code, 4 runs (153 atoms): 178 to 266 s each on 8 vCPUs (AMD EPYC 9755).", "HSE06 relaxation and single point, in our DFT code, 4 runs (153 atoms): 21 to 48 s each on one H100.", "the whole cell's rough r²SCAN force constants, by finite differences, in our DFT code, 6 runs (153 atoms): 136 to 176 s each on one H100."]}